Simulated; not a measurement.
{"formula": "Na2CdInO4", "space_group": "P2/m", "property": "relaxed structure and formation energy", "method": {"name": "r²SCAN", "program": "dft", "known_error": "On oxides and halides in our tests, it missed measured formation enthalpies by 0.07 eV per atom and volumes by 1% on average. Its competing phases and elements may have used any of our builds. Put on one zero, their energies agreed within 0.13 meV per atom in nine of ten, but about one magnetic run in fifty ended in another state."}, "notes": ["A learned potential took the relaxation's first steps, and DFT finished it. No distortion of lower symmetry was looked for, except any that an order of spins or orbitals brings, so the crystal may be unstable against one.", "The hull is built from a list of measured and predicted phases of these elements, in the same method. Most of those were relaxed by a learned potential and then loosely by DFT, which in a few left the potential's cell as it was.", "The states at the Fermi level are averaged over about 0.1 eV.", "A label such as Na1 counts that element's sites, in the structure's order.", "The formation energy is relative to bcc Na, hcp Cd, tetragonal In and O₂ molecules.", "Our list of phases has no other structure of this formula, so none was compared.", "r²SCAN can give a metal moments that are too large, or that the real one lacks, and can choose the wrong order."], "caution": "Some of these results are doubtful; see the notes after them.", "values": {"formation_energy_eV_per_atom": -1.499, "energy_above_hull_meV_per_atom": 54, "cohesive_energy_eV_per_atom": 3.62, "band_gap_eV": 0.0, "states_at_fermi_level_per_eV_per_atom": 0.29, "unenhanced_sommerfeld_coefficient_mJ_per_K2_per_mol_of_atoms": 0.68, "density_g_per_cm3": 5.56, "volume_Å3_per_atom": 12.59, "magnetic_order": "ferromagnetic", "kind_of_order_is_decided_in_this_method": false, "net_moment_μB_per_formula_unit": 1.0, "dimensions_of_bonding": 3, "is_polar": false, "nearest_neighbours_Å": {"In–O": 2.18, "Cd–O": 2.26, "Na–O": 2.39}, "neighbours": {"Na1": "6 O at 2.46 Å [NaO₆ octahedron, angles 83 to 97°]", "Na2": "6 O (2 at 2.39 and 4 at 2.40 Å) [NaO₆ octahedron, angles 83 to 97°]", "Cd": "6 O (2 at 2.26 and 4 at 2.27 Å) [CdO₆ octahedron, angles 84 to 96°]", "In": "6 O (2 at 2.18 and 4 at 2.21 Å) [InO₆ octahedron, angles 85 to 95°]", "O1": "1 In at 2.18 Å, 2 Cd at 2.27 Å and 3 Na (2 at 2.40 and 1 at 2.46 Å)", "O2": "2 In at 2.21 Å, 1 Cd at 2.26 Å and 3 Na (1 at 2.39 and 2 at 2.46 Å)"}, "shortest_distances_of_other_pairs_Å": {"Na–Na": 3.26, "Cd–In": 3.26, "Cd–Cd": 3.27, "In–In": 3.27, "Na–Cd": 3.31, "Na–In": 3.31}, "lowest_mixture_of_other_formulas": [{"formula": "NaInO2", "space_group": "R-3m", "share_of_atoms": 0.5, "formation_energy_eV_per_atom": -1.88, "structure_is_from": "the Materials Project"}, {"formula": "CdO", "space_group": "Fm-3m", "share_of_atoms": 0.25, "formation_energy_eV_per_atom": -1.257, "structure_is_from": "the Materials Project"}, {"formula": "Na2O2", "space_group": "P-62m", "share_of_atoms": 0.25, "formation_energy_eV_per_atom": -1.196, "structure_is_from": "the Materials Project"}], "energy_above_that_mixture_meV_per_atom": 54}, "structure": {"cell": {"a": 5.65, "b": 3.267, "c": 5.764, "beta": 108.85}, "sites": [["Na", "1a", 0, 0, 0], ["Na", "1e", 0.5, 0.5, 0], ["Cd", "1f", 0, 0.5, 0.5], ["In", "1g", 0.5, 0, 0.5], ["O", "2m", 0.2512, 0, 0.7214], ["O", "2n", 0.2688, 0.5, 0.2826]], "relaxed_in": "r²SCAN", "before_relaxation": {"source": "a calculated one from the Alexandria database", "space_group": "P2/m", "cell": {"a": 5.744, "b": 3.317, "c": 5.867, "beta": 109.02}, "sites": [["Na", "1a", 0, 0, 0], ["Na", "1e", 0.5, 0.5, 0], ["Cd", "1f", 0, 0.5, 0.5], ["In", "1g", 0.5, 0, 0.5], ["O", "2m", 0.2522, 0, 0.7216], ["O", "2n", 0.2697, 0.5, 0.2823]]}}, "notes_on_the_results": {"notes": ["Through its 6 O, Na1 shares edges with 6 Na, 4 Cd and 2 In, and corners with 6 In. Through its 6 O, Na2 shares edges with 6 Na, 2 Cd and 4 In, and corners with 6 Cd. Through its 6 O, Cd shares edges with 6 Na, 2 Cd and 4 In, and corners with 6 Na. Through its 6 O, In shares edges with 6 Na, 4 Cd and 2 In, and corners with 6 Na.", "The magnetic order is undecided, since the lowest states are too close to rank with confidence.", "It has no gap, as the valence and conduction bands overlap, by at least 0.50 eV. The crystal's carriers and moments are those of holes in its anions' p bands. A functional without exact exchange spreads such holes too far, and so can a hybrid on the same symmetric structure. A real crystal would probably trap them, on single anions or in bonds between two, and not be a magnetic metal."]}, "run_times": {"relaxation_and_ground_state": ["The learned potential PET-MAD, first guess at the structure, which DFT may not use (8 atoms): 11 s on 4 vCPUs (AMD EPYC).", "r²SCAN single point, 13 runs (8 atoms): from 14 s (250 k-points, light settings) to 46 s (250 k-points, spin-polarised, light settings) on 4 vCPUs (Intel Xeon), summing to 5.5 min.", "r²SCAN single point, 28 runs (spin-polarised): from 5 s (16 atoms, 144 k-points, light settings) to 19 s (16 atoms, 120 k-points, light settings) on 16 vCPUs, summing to 5.4 min.", "r²SCAN relaxation, 8 runs (spin-polarised): from 21 s (8 atoms, 384 k-points, 6 steps) to 1.8 min (16 atoms, 480 k-points, 2 steps) on 16 vCPUs, summing to 5.8 min.", "r²SCAN single point with band energies, 6 runs (8 atoms, 960 k-points, spin-polarised): from 13 s (bands at 1 k-point) to 33 s (bands at 47 k-points) on 16 vCPUs (Intel Xeon), summing to 2.1 min.", "Together these used 3.9 vCPU-hours."]}}